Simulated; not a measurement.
{"formula": "Hf", "space_group": "P6_3/mmc", "property": "relaxed structure and formation energy", "method": {"name": "r²SCAN", "program": "dft", "known_error": "On elements in our tests, it missed measured volumes by 1.5% on average."}, "notes": ["A learned potential took the relaxation's first steps, and DFT finished it. No distortion of lower symmetry was looked for, except any that an order of spins or orbitals brings, so the crystal may be unstable against one.", "The values with spin–orbit coupling rest on a further run, with no atom moved. All the others leave it out.", "The hull is built from a list of measured and predicted phases of these elements, in the same method. Most of those were relaxed by a learned potential and then loosely by DFT, which in a few left the potential's cell as it was.", "In our tests the cohesive energies of 22 transition metals missed by 0.4 eV per atom on average, and a compound carries its elements' errors in proportion.", "The states at the Fermi level are averaged over about 0.1 eV.", "The formation energy is relative to hcp Hf."], "structure": {"cell": {"a": 3.198, "c": 5.047}, "sites": [["Hf", "2c", "1/3", "2/3", 0.25]], "relaxed_in": "r²SCAN", "before_relaxation": {"source": "a measured one from the Crystallography Open Database", "space_group": "P6_3/mmc", "cell": {"a": 3.196, "c": 5.051}, "sites": [["Hf", "2c", "1/3", "2/3", 0.25]]}}, "values": {"formation_energy_eV_per_atom": 0.0, "energy_above_hull_meV_per_atom": 0, "cohesive_energy_eV_per_atom": 6.36, "band_gap_eV": 0.0, "states_at_fermi_level_per_eV_per_atom": 0.62, "unenhanced_sommerfeld_coefficient_mJ_per_K2_per_mol_of_atoms": 1.46, "density_g_per_cm3": 13.26, "volume_Å3_per_atom": 22.36, "magnetic_order": "none", "band_gap_with_spin_orbit_eV": 0.0, "states_at_fermi_level_with_spin_orbit_per_eV_per_atom": 0.64, "dimensions_of_bonding": 3, "is_polar": false, "nearest_neighbours_Å": {"Hf–Hf": 3.13}, "neighbours": {"Hf": "12 Hf (6 at 3.13 and 6 at 3.20 Å) [anticuboctahedron]"}}, "measured": ["Measured at an unlisted temperature: a = 3.196 Å and c = 5.051 Å (Russell, Journal of Applied Physics 24, 232, 1953; COD 1539076). The relaxed volume is 0.1% larger.", "The measured bulk modulus is 110.4 GPa, at room temperature, by ultrasonic interferometry (Qi et al., 2016).", "The measured slope of the bulk modulus with pressure is 3.29, by high-pressure x-ray diffraction (quoted by Pandey et al., arXiv:1405.0345, 2014).", "The measured isotropic shear modulus is 54.7 GPa, at room temperature, by ultrasonic interferometry (Qi et al., Journal of Applied Physics, 2016).", "The measured isotropic Young's modulus is 142.9 GPa, at room temperature, from the elastic constants, on a single crystal (assessed by Tromans, International Journal of Research and Reviews in Applied Sciences, 2011).", "The measured isotropic Poisson's ratio is 0.281, at room temperature, from the elastic constants, on a single crystal (assessed by Tromans, International Journal of Research and Reviews in Applied Sciences, 2011).", "The measured Debye temperature is 252 K, in the low-temperature limit (quoted by Chen and Sundman, Acta Materialia, 2001).", "The measured pressure of the first change of structure is 50.6 GPa, to the hexagonal omega phase, at room temperature, by x-ray diffraction (quoted by Novoselov et al., arXiv:1802.07531, 2018).", "The measured heat capacity is 25.7 J/(K·mol of atoms), at 298 K, from a thermochemical table (quoted by the CRC Handbook of Chemistry and Physics, 2000).", "The measured standard entropy is 43.6 J/(K·mol of atoms), at 298 K, from a thermochemical table (quoted by the CRC Handbook of Chemistry and Physics, 2000).", "The measured resistivity is 33.1 μΩ cm, at 293 K (quoted by Wikipedia).", "The measured superconducting critical temperature is 0.128 K (quoted by Novoselov et al., arXiv:1802.07531, 2018).", "The measured Sommerfeld coefficient is 2.15 mJ/K² per mole of formula units (quoted by Krnel et al., Materials, 2022).", "The measured work function is 3.9 eV, at room temperature, by photoelectric yield, on a polycrystalline film (Eastman, Physical Review B, 1970).", "The measured elastic constants are C₁₁ = 181.1 GPa, C₁₂ = 77.2 GPa, C₁₃ = 66.1 GPa, C₃₃ = 196.9 GPa and C₄₄ = 55.7 GPa, at room temperature, on a single crystal (quoted by Yousefpour and Bhattacharya, arXiv:2612.09144, 2026).", "Measured: Sommerfeld coefficient 2.21 mJ/(K²·mol of atoms) (α, A3).", "Measured: Sommerfeld coefficient 2.2 mJ/(K²·mol of atoms) (hcp).", "Measured: band gap 0 eV (hcp, a metal, no gap).", "Measured: cohesive energy 619 kJ/mol (atomisation enthalpy).", "Measured: cohesive energy 619.2 kJ/mol (atomisation enthalpy).", "Measured: cohesive energy 6.44 eV per atom (hexagonal).", "Measured: density 13.31 g/cm³ (hcp).", "Measured: density 13.28 g/cm³ (hexagonal, 293 K).", "Measured: volume 22.38 Å³/atom (diffraction).", "Measured: volume 22.35 Å³/atom (diffraction)."], "notes_on_the_results": {"notes": ["Learned potentials relaxed some other structures of this formula and put them higher, and DFT didn't calculate them, so one may still be lower. The nearest are in space groups P6/mmm, Fm-3m and Im-3m, and are estimated to lie about 25, 85 and 205 meV per atom higher.", "The relaxed crystal is itself among the listed phases, one from the Materials Project, and the Materials Project or the COD lists a sample in its space group.", "No lower state came from starting with parallel spins."]}, "run_times": {"relaxation_and_ground_state": ["r²SCAN single point, 3 runs (2 atoms): from 5 s (245 k-points, spin-polarised) to 21 s (1,521 k-points, spin-polarised, light settings) on 4 vCPUs (AMD EPYC), summing to 32 s.", "r²SCAN relaxation, 2 runs (2 atoms): 34 s (2,560 k-points, 5 steps) and 43 s (5,733 k-points, 4 steps) on 4 vCPUs.", "r²SCAN single point with band energies (2 atoms, 1,152 k-points, bands at 356 k-points): 11 s on 4 vCPUs (AMD EPYC).", "r²SCAN single point with density of states (2 atoms, 3,888 k-points): 17 s on 4 vCPUs (AMD EPYC).", "r²SCAN+SOC single point with density of states (2 atoms, 3,888 k-points): 30 s on 16 vCPUs (AMD EPYC).", "Together these used 17 vCPU-minutes."]}}